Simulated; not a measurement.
{"formula": "InAlSe2", "space_group": "Cm", "property": "effective masses", "method": {"name": "r²SCAN+rVV10 without spin–orbit coupling or phonons, as the bare bands' conductivity masses, averaged over each edge's carriers at 300 K", "program": "The DFT code and BoltzTraP2 26.3.1", "known_error": "In our tests against HSE06 with spin–orbit coupling, r²SCAN's mean masses were 8% off for the electrons of 12 semiconductors and 13% off for the holes of nine, which were mostly too light."}, "notes": ["A carrier's mass is the harmonic mean over directions.", "The distance to the next band is the least at one k-point, among the states within 0.1 eV of the edge.", "Spin–orbit coupling on its heavy atoms can change the masses markedly.", "Coordinates of k are in the reciprocal axes of the conventional cell."], "caution": "The crystal's structure or ground state is in some doubt; see the notes after the results.", "structure": {"cell": {"a": 6.315, "b": 12.103, "c": 6.376, "beta": 119.56}, "sites": [["In", "4b", 0, 0.2017, 0], ["Al", "2a", 0.3236, 0, 0.5811], ["Al", "2a", 0.5917, 0, 0.3065], ["Se", "2a", 0.2392, 0, 0.9035], ["Se", "2a", 0.9202, 0, 0.2284], ["Se", "4b", 0.0322, 0.3489, 0.5166]], "relaxed_in": "r²SCAN+rVV10", "starting_structure": "a calculated one from the Alexandria database"}, "values": {"electron_mass_mₑ": 0.25, "electron_masses_by_direction_mₑ": {"at 11° from the normal to the bc plane": 0.13, "along b": 0.37, "at 11° from c": 0.5}, "electron_density_of_states_mass_mₑ": 0.28, "effective_density_of_conduction_states_at_300_K_per_cm3": 3.7e+18, "conduction_bottom_at": "zone-boundary point k = (0, 1, 0.5)", "distance_to_the_next_conduction_band_eV": 1.9, "hole_mass_mₑ": 0.55, "hole_masses_by_direction_mₑ": {"at 5° from the normal to the bc plane": 0.41, "along b": 0.58, "at 5° from c": 0.79}, "hole_density_of_states_mass_mₑ": 1.3, "effective_density_of_valence_states_at_300_K_per_cm3": 3.8e+19, "valence_top_at": "zone-boundary point k = (0, 0, 0.5)", "distance_to_the_next_valence_band_eV": 0.54}, "ground_state": {"method": "r²SCAN+rVV10", "program": "dft", "energy_above_hull_meV_per_atom": 66, "magnetic_order": "none"}, "notes_on_the_results": {"notes": ["The remaining notes are on the crystal's structure and ground state.", "The crystal lies 66 meV per atom above another structure of this formula, one from OQMD in space group I4/mcm.", "At its size, the gap in r²SCAN+rVV10 is typically 20 to 40% too narrow, by our tests, and can be under half the real one."]}, "run_times": {"this_property": ["r²SCAN+rVV10 single point with band energies, 6 runs (8 atoms, 5×5×5 k-mesh): from 8 s (bands at 78 k-points) to 19 s (bands at 320 k-points) on 16 vCPUs (AMD EPYC), summing to 76 s.", "BoltzTraP2, band interpolation and Boltzmann transport (8 atoms, 3 bands, 653 irreducible k-points): 30 s on 4 vCPUs (AMD EPYC).", "Together these used 22 vCPU-minutes."]}}